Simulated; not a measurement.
{"formula": "Y2Al", "space_group": "P6_3/mmc", "property": "magnetic ordering temperature, exchange couplings and magnons", "method": {"name": "r²SCAN linear response, with a classical Monte Carlo", "program": "The DFT code and UppASD 6.0.2"}, "notes": ["The spins are turned slightly, with all the electrons free to relax, and the energy is mapped on E = −Σ J e·e over pairs of unit vectors, so a positive J favours parallel spins.", "The Curie–Weiss temperature is much rougher than an ordering temperature, and can have the wrong sign where couplings compete.", "A coupling's neighbours are the number of such pairs that an atom of its first site has, on average.", "An element's sites are numbered as they come in the structure."], "caution": "Some of these results are doubtful; see the notes after them.", "values": {"curie_temperature_K": 63, "mean_field_temperature_K": 130, "curie_weiss_temperature_K": 130, "model_keeps_the_order": true, "magnon_bandwidth_meV": 216, "mean_spins_with_what_they_induce_μB": {"Y1": 0.74}, "chief_couplings": [{"pair": "Y1–Y1", "distance_Å": 3.34, "neighbours": 2, "J_meV": 13.3}, {"pair": "Y1–Y1", "distance_Å": 5.26, "neighbours": 6, "J_meV": 3.0}, {"pair": "Y1–Y1", "distance_Å": 6.23, "neighbours": 12, "J_meV": 0.38}, {"pair": "Y1–Y1", "distance_Å": 6.68, "neighbours": 2, "J_meV": -6.0}, {"pair": "Y1–Y1", "distance_Å": 8.5, "neighbours": 12, "J_meV": -0.47}, {"pair": "Y1–Y1", "distance_Å": 10.03, "neighbours": 2, "J_meV": 2.1}]}, "structure": {"cell": {"a": 5.258, "c": 6.684}, "sites": [["Y", "2a", 0, 0, 0], ["Y", "2c", "1/3", "2/3", 0.25], ["Al", "2d", "1/3", "2/3", 0.75]], "relaxed_in": "r²SCAN", "starting_structure": "a calculated one from the Alexandria database"}, "ground_state": {"method": "r²SCAN", "program": "dft", "energy_above_hull_meV_per_atom": 14, "magnetic_order": "ferromagnetic", "kind_of_order_is_decided_in_this_method": false}, "notes_on_the_results": {"notes": ["In this calculation it is a metal. The moment on Y2 (0.30 μB) counts as induced, and not as a spin. Induced moments are by Hirshfeld's partitioning.", "All of one atom's couplings add up to: Y1 +33.6 meV. The model fades them out between 12 and 24 Å, and each sum is of the faded ones, though the chief couplings are given whole.", "In the model this order is stable against every small turn, so no spiral, canting or other order lies lower.", "Moments this small change their size as they turn, which the model leaves out, so the temperatures may be wrong by a factor of two or more. Couplings that oppose this order cancel 50% of those that favour it. The Monte Carlo's figure is sensitive to errors in that share.", "The magnons are from linear spin-wave theory without anisotropy, and the stiffness D of ħω = Dq² is 119 meV Å², the geometric mean of three principal values that run from 88 to 140. That is an exchange stiffness A of 0.44 pJ/m. But the long waves depend too much on distant couplings for that to be given as a value. The higher magnons would be broadened by the electrons' spin flips. The model holds these small moments at a fixed size, so its magnons may be far off.", "The response is on a k-mesh of 800 points, with a smearing of 0.1 eV.", "A metal's distant couplings converge slowly. In our test on 142 metals of up to 16 atoms, by the force theorem, a k-mesh 1.5 times as fine, with the couplings faded out by 36 Å, changed the mean-field temperature by a median 1%. It changed those stiffnesses and magnon speeds that we would give as values by a median 3%, and one in ten by over 14%, and it reversed the order's stability against small turns in 9 of the metals.", "The remaining notes are on the crystal's structure and ground state.", "The crystal lies 14 meV per atom above another structure of this formula, one from the Materials Project in space group Pnma.", "The magnetic order is undecided, since the lowest states are too close to rank with confidence. DFT often gives a metal weak moments that the real one lacks, so this one's may not be real."]}, "run_times": {"this_property": ["r²SCAN single point (6 atoms, 100 k-points, spin-polarised, light settings): 6 s on 4 vCPUs (Intel Xeon).", "r²SCAN single point with exchange couplings (6 atoms, 800 k-points, spin-polarised): 26 min on 4 vCPUs (Intel Xeon).", "UppASD, classical Heisenberg Monte Carlo temperature scan with the model's ground state and spin waves (2 spins and 722 couplings per cell, supercells of some thousands of spins): 5.0 min on 2 vCPUs (AMD EPYC).", "Together these used 1.9 vCPU-hours."]}}